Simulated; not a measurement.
{"property": "hyperfine couplings of a paramagnetic defect, as ESR and ENDOR would see them", "host": "tetragonal SrTiO₃", "formula": "SrTiO3", "defect": "Ag on a site of Ti", "symbol": "Ag_Ti", "charge": -1, "spin_S": "1", "method": "Every coupling is calculated by DFT, and not measured, in the plane-wave PAW program VASP 6.6.1 (a patched build), with the tensors as in Szász, Hornos, Marsman and Gali (Phys. Rev. B 88, 075202). Each is under its method's name: the screened hybrid HSE06; DD-PBE0, an unscreened hybrid with a share of 1/ε∞ = 0.177 of exact exchange (with ε∞ from r²SCAN in our DFT code); the meta-GGA r²SCAN; or the GGA PBEsol. With less exact exchange a trapped carrier tends to spread further. The cell has 130 sites, on r²SCAN's lattice from our DFT code, with the Γ point alone, a cutoff of 400 eV and the PAW files Ag_sv_GW, O, Sr_sv_GW and Ti_sv. The starting structure and the spin came from an earlier search over sites, shapes and spins, in r²SCAN and HSE06 in our DFT code. HSE06 relaxed it at that spin, aiming at forces under 0.05 eV/Å. Each method was then made self-consistent at that one structure and spin, from HSE06's orbitals. The contact term includes VASP's perturbative term for the core's polarisation at Ag, O and Ti, which VASP finds with a GGA's potential in every method. It leaves out the frozen core's polarisation at Sr. No zero-field splitting is given, since this method can't give one for spins on heavier atoms or on separate anions. The calculation is scalar-relativistic, with no spin–orbit coupling, and so has no g shift and no orbital term. It has no vibrations either. Nuclear spins, moments and abundances are from EasySpin's table, after Stone (IAEA INDC(NDS)-0658 and 0650).", "lab_check": "For transition-metal guests' own nuclei, the method missed its check against 28 measured couplings: HSE06's median error in a coupling's size was 39%, with 8 within 30%. DD-PBE0's was 39%, r²SCAN's 51% and PBEsol's 48%. Even the 16 d³ and d⁵ ions of V to Fe, which have little orbital moment, were all too small in size in HSE06, by 30 to 57%. The 5 d⁷ and d⁸ ions of Co, Ni and Cu, whose orbital term is left out, were all too large, by 15 to 216%. For nuclei other than transition-metal guests' own, the method passed its check against 73 measured couplings of 45 centres: HSE06's median error in a coupling's size was 7%, with 65 within 30%. DD-PBE0's was 7%, r²SCAN's 10% and PBEsol's 19%. HSE06's median error in 16 measured quadrupole couplings' sizes was 8%, and 58 of 71 centres had the point group of their source's model. Signs weren't checked, and many of the measured values were read from abstracts or from others' tables. Another 8 measured centres have no finished calculation.", "known_error": "In tests in HSE06 on a few centres, the largest coupling of the atom with the most spin changed by up to 7% in a cell twice as large (5 centres, in SiC, AlN, Si₃N₄ and HfO₂), by up to 3% with a higher cutoff and finer grids (9 centres), and by under 1% when relaxed further (10). In the first two of those tests, weaker couplings changed by up to 11% and 6%. All of those were at the Γ point. For five more centres in smaller cells of InGaZnO₄, In₂O₃ and ZnO, three of them at a mean-value point, the higher cutoff and finer grids changed none by over 4%. In narrower gaps the spin reaches further, and the errors are larger: for Se⁺ in Si, in PBEsol, 512 sites on a mesh changed the nearest Si's coupling by about 20%, and a weaker one by over a factor of two. Each PAW file was tested on a few small radicals or free ions, against all-electron X2C in PySCF in the same functional, with the coupling's operator by our own code. Each isotope below has VASP's error in a for the worst test with s-like spin, and for the worst with pure p or d spin, whose a comes from polarisation alone, where there was such a test. Those errors are percentages of the all-electron HSE06 value, and a positive one lies on the side away from zero. With p or d spin, much of r²SCAN's and PBEsol's difference from HSE06 in a is this error in the core's treatment, so b and the atoms' spins compare the functionals more fairly. The field gradients weren't tested in that way. Quadrupole couplings of B, Zn, Ga, Ge and In may be somewhat off. Searching 47 defects again, with three times the random moves, found a state that was over 0.1 eV lower at 5 of their 154 stable charges (3%), all in oxides.", "definitions": "Couplings are for H = S·A·I, with the state's whole spin S, and include the sign of the isotope's magnetic moment. The isotropic part a is the contact term. The axial part b is half of the dipolar principal value of largest size, so an axial tensor has a + 2b along its axis and a − b across it. At g = 2, 28.0 MHz splits a line by 1 mT. Vzz is the electric field gradient's principal value of largest size, and η is |Vxx − Vyy|/|Vzz|. In the methods other than HSE06, b and Vzz are from the principal values whose axes lie nearest to HSE06's. An atom's spin is the net spin, in electrons, of all the space that is nearer to it than to any other atom, so a vacancy's is shared among its neighbours. The parts by angular momentum are those within its PAW sphere, which misses much of a diffuse orbital and can take in some of a neighbour's. Places are in Å from the defect's middle. They and the axes are in the Cartesian frame of the primitive cell below. A small v is a vacancy.", "notes": ["Another state, with S = 0, was relaxed too, and in HSE06 lies 0.17 eV above this one.", "Spin lies in the d shell of Ag. Except in high-spin d⁵ and octahedral d³, the missing orbital term can change its couplings by up to a factor of three, or even their sign.", "A list of an atom's neighbours stops at twelve, so more can lie within its range of lengths.", "In the search for starts, HSE06's perfect cell of this host gained energy by distorting, so some of the distortion here may be the host's own."], "structure_in_HSE06": {"in_words": "One Ag lies on a 6-fold site of Ti, with 6 O at 2.07 to 2.09 Å.", "atoms_as_element_x_y_z_spin": ["Ag 0.00 0.00 0.00 0.88", "O 1.58 1.34 0.14 0.17", "O -0.03 0.17 -2.07 0.17", "O 1.30 -1.62 -0.08 0.17", "O -1.34 1.60 0.13 0.15", "O -1.62 -1.32 -0.09 0.14", "O -0.03 -0.17 2.08 0.14", "Sr -2.73 0.01 1.93 0.00", "Sr 0.04 -2.77 1.92 0.00", "Sr -2.72 0.02 -2.01 0.00", "Sr 0.04 2.77 1.94 0.00", "Sr 2.76 0.01 -1.97 0.00", "Sr 0.03 2.76 -1.99 0.00", "Sr 2.79 0.00 1.94 0.00", "Sr 0.02 -2.76 -1.99 0.00"]}, "spin_on_all_atoms_by_element": {"HSE06": {"Ag": 0.88, "O": 1.02, "Sr": -0.02, "Ti": 0.12}, "DD-PBE0": {"Ag": 0.85, "O": 1.04, "Sr": -0.02, "Ti": 0.13}, "r²SCAN": {"Ag": 0.82, "O": 1.06, "Sr": -0.02, "Ti": 0.14}, "PBEsol": {"Ag": 0.76, "O": 1.1, "Sr": -0.02, "Ti": 0.16}}, "isotopes": {"¹⁰⁷Ag": {"I": "1/2", "γ/2π_MHz/T": -1.731, "natural_abundance_percent": 51.839, "tests_on_radicals": {"with pure d spin": {"all_electron_a_in_HSE06_MHz": 108, "VASP's_error_percent": {"HSE06": 2}}, "with s-like spin": {"all_electron_a_in_HSE06_MHz": -1759, "VASP's_error_percent": {"HSE06": 1, "r²SCAN": 1, "PBEsol": 0}}, "VASP's_error_in_b_in_HSE06_percent": 1}}, "¹⁷O": {"I": "5/2", "γ/2π_MHz/T": -5.774, "Q_barn": -0.0256, "natural_abundance_percent": 0.038, "tests_on_radicals": {"with s-like spin": {"all_electron_a_in_HSE06_MHz": -275, "VASP's_error_percent": {"HSE06": 3, "r²SCAN": 15, "PBEsol": 6}}, "with pure p spin": {"all_electron_a_in_HSE06_MHz": -58.8, "VASP's_error_percent": {"HSE06": 5, "r²SCAN": 69, "PBEsol": 19}}, "VASP's_error_in_b_in_HSE06_percent": 2}}, "⁴⁷Ti": {"I": "5/2", "γ/2π_MHz/T": -2.404, "Q_barn": 0.302, "natural_abundance_percent": 7.44, "tests_on_radicals": {"with pure d spin": {"all_electron_a_in_HSE06_MHz": 54.8, "VASP's_error_percent": {"HSE06": 21, "r²SCAN": -7}}, "with s-like spin": {"all_electron_a_in_HSE06_MHz": -40.1, "VASP's_error_percent": {"HSE06": -18, "r²SCAN": 28, "PBEsol": -20}}, "VASP's_error_in_b_in_HSE06_percent": 6}}, "⁸⁷Sr": {"I": "9/2", "γ/2π_MHz/T": -1.851, "Q_barn": 0.305, "natural_abundance_percent": 7.0, "tests_on_radicals": {"with s-like spin": {"all_electron_a_in_HSE06_MHz": -405, "VASP's_error_percent": {"HSE06": -2, "r²SCAN": 24, "PBEsol": -1}}, "VASP's_error_in_b_in_HSE06_percent": 8}}}, "about_the_shells": "No symmetry was imposed on the runs. The approximate point group has those of the crystal's operations that keep the nearby atoms within 0.07 Å (0.2 Å in a flexible network, if its bonds match), and the main spins and their couplings within 15%, in HSE06 or on a mesh if one was run. Spins and tensors are averaged over it, since the supercell and its k-point often have less symmetry than the defect. Where they split like nuclei by more than that, the group found is too low. A shell is the nuclei of one element that lie about as far from the defect's middle and whose principal values match within about 5% of the largest, by symmetry or by chance. Its values are their mean, and its place, neighbours and axis are those of one of them. Only the defect's own atoms, those with the most spin and the most strongly coupled are given, and none that lies nearly as close to the defect's image in the next cell. The values are for one frozen structure, whose spin can be gathered on fewer atoms than ESR finds. A real centre that hops or tunnels between like distortions shows their average, and one on another of the host's sites may differ.", "approximate_point_group": "C1", "shells": [{"nucleus": "¹⁰⁷Ag", "count": 1, "role": "the defect's own and the one with the most spin in HSE06", "place_Å": "0.00 0.00 0.00", "neighbours": "6 O at 2.07 to 2.09 Å", "spin_on_each_atom": {"HSE06": 0.877, "DD-PBE0": 0.849, "r²SCAN": 0.818, "PBEsol": 0.763}, "spin_in_its_sphere_in_HSE06": {"s": -0.008, "p": -0.01, "d": 0.915, "f": -0.001}, "isotropic_a_MHz": {"HSE06": 91.6, "DD-PBE0": 80.0, "r²SCAN": 78.5, "PBEsol": 45.0}, "core's_part_of_a_in_HSE06_MHz": 19.1, "axial_b_MHz": {"HSE06": 0.29, "DD-PBE0": 0.29, "r²SCAN": 0.29, "PBEsol": 0.3}, "principal_values_in_HSE06_MHz": [92.2, 91.4, 91.2], "axis_of_b_in_HSE06": "0.82 -0.16 -0.55"}, {"nucleus": "¹⁷O", "count": 3, "place_Å": "-0.03 0.17 -2.07", "from_the_nearest_atom_with_the_most_spin_Å": 2.08, "neighbours": "1 Ti at 1.88 Å, 1 Ag at 2.08 Å and 4 Sr at 2.59 to 2.92 Å", "spin_on_each_atom": {"HSE06": 0.171, "DD-PBE0": 0.171, "r²SCAN": 0.171, "PBEsol": 0.169}, "spin_in_its_sphere_in_HSE06": {"s": 0.011, "p": 0.153}, "isotropic_a_MHz": {"HSE06": -39.9, "DD-PBE0": -37.4, "r²SCAN": -40.7, "PBEsol": -32.2}, "core's_part_of_a_in_HSE06_MHz": 12.1, "axial_b_MHz": {"HSE06": -14.7, "DD-PBE0": -14.5, "r²SCAN": -14.5, "PBEsol": -13.6}, "principal_values_in_HSE06_MHz": [-69.2, -25.3, -25.2], "axis_of_b_in_HSE06": "0.04 -0.12 0.99", "quadrupole_coupling_eQVzz/h_MHz": {"HSE06": -4.77, "DD-PBE0": -4.69, "r²SCAN": -4.55, "PBEsol": -4.37}, "η_in_HSE06": 0.05}, {"nucleus": "¹⁷O", "count": 3, "place_Å": "-1.34 1.60 0.13", "from_the_nearest_atom_with_the_most_spin_Å": 2.09, "neighbours": "1 Ti at 1.84 Å, 1 Ag at 2.09 Å and 3 Sr at 2.57 to 2.77 Å", "spin_on_each_atom": {"HSE06": 0.145, "DD-PBE0": 0.146, "r²SCAN": 0.147, "PBEsol": 0.149}, "spin_in_its_sphere_in_HSE06": {"s": 0.01, "p": 0.13}, "isotropic_a_MHz": {"HSE06": -39.8, "DD-PBE0": -37.6, "r²SCAN": -40.2, "PBEsol": -33.0}, "core's_part_of_a_in_HSE06_MHz": 10.3, "axial_b_MHz": {"HSE06": -12.5, "DD-PBE0": -12.5, "r²SCAN": -12.5, "PBEsol": -12.0}, "principal_values_in_HSE06_MHz": [-64.8, -27.4, -27.3], "axis_of_b_in_HSE06": "-0.63 0.77 0.10", "quadrupole_coupling_eQVzz/h_MHz": {"HSE06": -3.89, "DD-PBE0": -3.82, "r²SCAN": -3.71, "PBEsol": -3.55}, "η_in_HSE06": 0.06}, {"nucleus": "⁴⁷Ti", "count": 3, "place_Å": "-2.75 -2.77 -0.06", "from_the_nearest_atom_with_the_most_spin_Å": 3.9, "neighbours": "6 O at 1.84 to 2.06 Å", "spin_on_each_atom": {"HSE06": 0.019, "DD-PBE0": 0.02, "r²SCAN": 0.022, "PBEsol": 0.024}, "spin_in_its_sphere_in_HSE06": {"s": 0.003, "p": 0.006, "d": 0.018}, "isotropic_a_MHz": {"HSE06": -5.62, "DD-PBE0": -5.61, "r²SCAN": -6.61, "PBEsol": -5.34}, "core's_part_of_a_in_HSE06_MHz": 0.52, "axial_b_MHz": {"HSE06": -0.96, "DD-PBE0": -0.99, "r²SCAN": -1.01, "PBEsol": -1.08}, "principal_values_in_HSE06_MHz": [-7.53, -4.71, -4.62], "axis_of_b_in_HSE06": "0.60 0.80 -0.07", "quadrupole_coupling_eQVzz/h_MHz": {"HSE06": -15.3, "DD-PBE0": -15.0, "r²SCAN": -15.0, "PBEsol": -14.2}, "η_in_HSE06": 0.26}, {"nucleus": "⁴⁷Ti", "count": 1, "place_Å": "0.05 0.00 -3.94", "from_the_nearest_atom_with_the_most_spin_Å": 3.94, "neighbours": "6 O at 1.88 to 2.04 Å", "spin_on_each_atom": {"HSE06": 0.018, "DD-PBE0": 0.02, "r²SCAN": 0.021, "PBEsol": 0.022}, "spin_in_its_sphere_in_HSE06": {"s": 0.003, "p": 0.008, "d": 0.016}, "isotropic_a_MHz": {"HSE06": -5.22, "DD-PBE0": -5.15, "r²SCAN": -5.95, "PBEsol": -4.64}, "core's_part_of_a_in_HSE06_MHz": 0.48, "axial_b_MHz": {"HSE06": -1.14, "DD-PBE0": -1.17, "r²SCAN": -1.2, "PBEsol": -1.25}, "principal_values_in_HSE06_MHz": [-7.5, -4.09, -4.06], "axis_of_b_in_HSE06": "-0.01 0.14 0.99", "quadrupole_coupling_eQVzz/h_MHz": {"HSE06": -19.5, "DD-PBE0": -19.2, "r²SCAN": -19.3, "PBEsol": -17.9}, "η_in_HSE06": 0.18}, {"nucleus": "⁴⁷Ti", "count": 2, "place_Å": "2.80 2.75 -0.05", "from_the_nearest_atom_with_the_most_spin_Å": 3.93, "neighbours": "6 O at 1.88 to 2.05 Å", "spin_on_each_atom": {"HSE06": 0.018, "DD-PBE0": 0.02, "r²SCAN": 0.021, "PBEsol": 0.023}, "spin_in_its_sphere_in_HSE06": {"s": 0.003, "p": 0.007, "d": 0.017}, "isotropic_a_MHz": {"HSE06": -4.78, "DD-PBE0": -4.7, "r²SCAN": -5.41, "PBEsol": -4.13}, "core's_part_of_a_in_HSE06_MHz": 0.49, "axial_b_MHz": {"HSE06": -1.08, "DD-PBE0": -1.11, "r²SCAN": -1.14, "PBEsol": -1.18}, "principal_values_in_HSE06_MHz": [-6.94, -3.71, -3.69], "axis_of_b_in_HSE06": "0.64 0.77 -0.09", "quadrupole_coupling_eQVzz/h_MHz": {"HSE06": -21.8, "DD-PBE0": -21.5, "r²SCAN": -21.6, "PBEsol": -20.3}, "η_in_HSE06": 0.21}, {"nucleus": "¹⁷O", "count": 2, "place_Å": "4.02 4.24 -0.07", "from_the_nearest_atom_with_the_most_spin_Å": 5.85, "neighbours": "2 Ti at 1.93 to 1.98 Å and 2 Sr at 2.61 to 2.67 Å", "spin_on_each_atom": {"HSE06": 0.011, "DD-PBE0": 0.012, "r²SCAN": 0.014, "PBEsol": 0.016}, "spin_in_its_sphere_in_HSE06": {"s": 0.001, "p": 0.009}, "isotropic_a_MHz": {"HSE06": -2.75, "DD-PBE0": -2.83, "r²SCAN": -3.3, "PBEsol": -3.14}, "core's_part_of_a_in_HSE06_MHz": 0.72, "axial_b_MHz": {"HSE06": -0.95, "DD-PBE0": -1.03, "r²SCAN": -1.18, "PBEsol": -1.27}, "principal_values_in_HSE06_MHz": [-4.65, -1.82, -1.78], "axis_of_b_in_HSE06": "0.61 0.77 0.18", "quadrupole_coupling_eQVzz/h_MHz": {"HSE06": -1.09, "DD-PBE0": -0.98, "r²SCAN": -0.92, "PBEsol": -0.64}, "η_in_HSE06": 0.14}, {"nucleus": "⁸⁷Sr", "count": 4, "place_Å": "0.04 -2.77 1.92", "from_the_nearest_atom_with_the_most_spin_Å": 3.37, "neighbours": "12 O at 2.60 to 2.98 Å", "spin_on_each_atom": {"HSE06": -0.002, "DD-PBE0": -0.002, "r²SCAN": -0.002, "PBEsol": -0.002}, "spin_in_its_sphere_in_HSE06": {"s": -0.001, "d": -0.001}, "isotropic_a_MHz": {"HSE06": 0.58, "DD-PBE0": 0.55, "r²SCAN": 0.95, "PBEsol": 0.56}, "axial_b_MHz": {"HSE06": -0.02, "DD-PBE0": -0.02, "r²SCAN": -0.02, "PBEsol": -0.03}, "principal_values_in_HSE06_MHz": [0.61, 0.6, 0.54], "η_in_HSE06": 0.67}], "agreement_between_methods": {"about": "Each is against HSE06. The overlap is 1 − Σ|s − s′|/Σ(|s| + |s′|) over all atoms, and is 1 where their spins are the same. The counts and the mean are over the shells above that have a principal value of 5 MHz or more in HSE06, and the mean is of the changes' sizes, in the principal value whose axis lies nearest to that of HSE06's largest.", "DD-PBE0": {"overlap_of_the_atoms'_spins": 0.99, "shells_with_the_same_sign_of_a": "6 of 6", "same_strongest_shell": true, "mean_change_in_the_largest_principal_value_percent": 4}, "r²SCAN": {"overlap_of_the_atoms'_spins": 0.97, "shells_with_the_same_sign_of_a": "6 of 6", "same_strongest_shell": true, "mean_change_in_the_largest_principal_value_percent": 9}, "PBEsol": {"overlap_of_the_atoms'_spins": 0.94, "shells_with_the_same_sign_of_a": "6 of 6", "same_strongest_shell": false, "mean_change_in_the_largest_principal_value_percent": 15}}, "host_crystal": {"space_group": "I4/mcm", "primitive_cell_Å": ["-5.5178 0.0000 0.0000", "0.0000 -5.5178 0.0000", "2.7589 2.7589 3.9129"], "supercell_matrix": [[-2, 1, 0], [-1, -1, 1], [2, 1, 3]], "nearest_image_Å": 12.3}, "run_times": ["a rough start in PBEsol or PBEsol+U, an HSE06 relaxation, and the couplings in HSE06 and then in the three other methods, in VASP (130 atoms): 7,069 s on 16 vCPUs (AMD EPYC).", "a rough start in PBEsol or PBEsol+U and an HSE06 relaxation of the other state, in VASP (130 atoms): 5,243 s on 16 vCPUs (AMD EPYC)."]}